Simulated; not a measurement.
{"formula": "CrPd12Pt3", "space_group": "P4/mmm", "property": "magnetic ground state among collinear orders", "method": {"name": "r²SCAN", "program": "dft", "known_error": "On metals of V to Ni other than oxides and halides in our tests, it told rightly whether a magnet has a net moment or is an antiferromagnet in 82 of 96, made strong magnets' net moments 14% too large on average, and gave moments to 13 of 22 that have no magnetic order. Its competing phases and elements may have used any of our builds. Put on one zero, their energies agreed within 0.13 meV per atom in nine of ten, but about one magnetic run in fifty ended in another state."}, "notes": ["The moments are spins alone, and a site's is that within a sphere whose radius is about 0.4 of its atom's shortest bond.", "A label such as Pd1 counts that element's sites, in the structure's order.", "The values with spin–orbit coupling rest on a further run, with no atom moved and the spins started along c. All the others leave it out.", "Moments that are too large can reverse the polarisation's sign, as they do in iron.", "r²SCAN puts the magnetic metals Cr, Fe and Co too low in energy beside many of their compounds, so one that has been made can seem unstable, most of all where that element is among its competing phases.", "In our tests r²SCAN made most magnetic metals' net moments too large, a few by over half. A weak moment can be several times too large, and even a large one may not be real."], "caution": "Some of these results are doubtful; see the notes after them.", "values": {"magnetic_order": "ferrimagnetic", "kind_of_order_is_decided_in_this_method": false, "net_moment_μB_per_formula_unit": 0.76, "magnetisation_T": 0.037, "site_moments_μB": {"Cr": -3.26, "Pd1": 0.13, "Pd2": 0.36, "Pd3": 0.24, "Pd4": 0.2, "Pd5": 0.38, "Pt1": 0.46, "Pt2": 0.34}, "spin_polarisation_at_fermi_level_percent": -41, "with_spin_orbit": {"sizes_of_spin_moments_μB": {"Cr": 3.26, "Pd": {"from": 0.07, "to": 0.21}, "Pt": 0.2}, "net_spin_moment_μB_per_formula_unit": 1.06}, "without_it_on_the_same_k_points": {"sizes_of_spin_moments_μB": {"Cr": 3.26, "Pd": {"from": 0.1, "to": 0.36}, "Pt": {"from": 0.3, "to": 0.43}}, "net_spin_moment_μB_per_formula_unit": 0.41}, "list_of_orders": [{"order": "parallel spins on Cr", "energy_meV_per_magnetic_atom": 0}, {"order": "spins opposed in all of the Cr–Cr pairs at 3.91 Å and all at 15.63 Å", "energy_meV_per_magnetic_atom": 6.3}, {"order": "spins opposed in all of the Cr–Cr pairs at 3.91 Å and half at 15.63 Å", "energy_meV_per_magnetic_atom": 7.7}, {"order": "spins opposed in all of the Cr–Cr pairs at 3.91 Å and none at 15.63 Å", "energy_meV_per_magnetic_atom": 9.4}]}, "structure": {"cell": {"a": 3.901, "c": 15.697}, "sites": [["Cr", "1a", 0, 0, 0], ["Pd", "1c", 0.5, 0.5, 0], ["Pd", "1d", 0.5, 0.5, 0.5], ["Pd", "2h", 0.5, 0.5, 0.2481], ["Pd", "4i", 0, 0.5, 0.1221], ["Pd", "4i", 0, 0.5, 0.3746], ["Pt", "1b", 0, 0, 0.5], ["Pt", "2g", 0, 0, 0.2493]], "relaxed_in": "r²SCAN", "starting_structure": "a calculated one from the Alexandria database"}, "ground_state": {"method": "r²SCAN", "program": "dft", "energy_above_hull_meV_per_atom": 33}, "notes_on_the_results": {"notes": ["By their coarse meshes of k-points, the list's energies can be several meV off.", "The polarisation is averaged over about 0.1 eV, and is negative since it favours the minority spin.", "The magnetic order is undecided, since the lowest states are too close to rank with confidence. One of them has a net moment of 3.0 μB per formula unit, and the values are for another. The sites' moments are largely cancelled by an opposed spin that is spread over the other atoms and between them.", "This is the lowest state found from eight collinear starts. The list's distances and energies, per Cr, are from rougher runs with fewer k-points, on the structure relaxed from parallel spins. With the two compared states relaxed and with the full k-points, the best other state whose large spins aren't parallel lies 0.8 meV per Cr higher. The list leaves out further states, from +26 up."]}}